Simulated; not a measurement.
{"formula": "Pd2ZnAl6", "space_group": "C2/m", "property": "relaxed structure and formation energy", "method": {"name": "r²SCAN", "program": "dft", "known_error": "On alloys and other crystals with few anions or none in our tests, it missed measured formation enthalpies by 0.05 eV per atom and volumes by 1.5% on average. Its competing phases and elements may have used any of our builds. Put on one zero, their energies agreed within 0.13 meV per atom in nine of ten, but about one magnetic run in fifty ended in another state."}, "notes": ["The hull is built from a list of measured and predicted phases of these elements, in the same method. Most of those were relaxed by a learned potential and then loosely by DFT, which in a few left the potential's cell as it was.", "In our tests the cohesive energies of 22 transition metals missed by 0.4 eV per atom on average, and a compound carries its elements' errors in proportion.", "The states at the Fermi level are averaged over about 0.1 eV.", "A label such as Al1 counts that element's sites, in the structure's order.", "The formation energy is relative to fcc Pd (ferromagnetic in r²SCAN, unlike the real metal; the moments lower that metal by about 10 meV per Pd atom), hcp Zn and fcc Al.", "Our list of phases has no other structure of this formula, so none was compared."], "structure": {"cell": {"a": 4.763, "b": 8.252, "c": 6.887, "beta": 92.88}, "sites": [["Pd", "4i", 0.3298, 0, 0.6715], ["Zn", "2a", 0, 0, 0], ["Al", "4g", 0, 0.3341, 0], ["Al", "8j", 0.1756, 0.1633, 0.3354]], "relaxed_in": "r²SCAN", "before_relaxation": {"source": "a calculated one from the Alexandria database", "space_group": "P-1", "cell": {"a": 4.714, "b": 4.8, "c": 7.067, "alpha": 91.23, "beta": 93.11, "gamma": 119.02}, "sites": [["Pd", "2i", 0.3329, 0.3264, 0.672], ["Zn", "1a", 0, 0, 0], ["Al", "2i", 0.0123, 0.3452, 0.3371], ["Al", "2i", 0.3332, 0.6662, 0.001], ["Al", "2i", 0.3376, 0.0149, 0.3355]]}}, "values": {"formation_energy_eV_per_atom": -0.356, "energy_above_hull_meV_per_atom": 100, "cohesive_energy_eV_per_atom": 3.83, "band_gap_eV": 0.0, "states_at_fermi_level_per_eV_per_atom": 0.26, "unenhanced_sommerfeld_coefficient_mJ_per_K2_per_mol_of_atoms": 0.62, "density_g_per_cm3": 5.41, "volume_Å3_per_atom": 15.02, "magnetic_order": "none", "dimensions_of_bonding": 3, "is_polar": false, "nearest_neighbours_Å": {"Al–Al": 2.7, "Pd–Al": 2.72, "Zn–Al": 2.75}, "neighbours": {"Pd": "10 Al at 2.72 to 2.78 Å, 1 Zn at 2.82 Å and 1 Pd at 2.93 Å [cuboctahedron]", "Zn": "10 Al (4 at 2.75, 2 at 2.76 and 4 at 2.77 Å) and 2 Pd at 2.82 Å [cuboctahedron]", "Al1": "2 Pd at 2.73 Å, 7 Al at 2.74 to 2.84 Å and 3 Zn (2 at 2.75 and 1 at 2.76 Å) [cuboctahedron]", "Al2": "7 Al at 2.70 to 2.88 Å, 4 Pd at 2.72 to 2.78 Å and 1 Zn at 2.77 Å [cuboctahedron]"}, "lowest_mixture_of_other_formulas": [{"formula": "PdZnAl4", "space_group": "I4_1/amd", "share_of_atoms": 0.667, "formation_energy_eV_per_atom": -0.348, "structure_is_by_analogy": true}, {"formula": "Pd8Al21", "space_group": "I4_1/a", "share_of_atoms": 0.179, "formation_energy_eV_per_atom": -0.556, "structure_is_from": "the Materials Project"}, {"formula": "Pd2Al3", "space_group": "P-3m1", "share_of_atoms": 0.154, "formation_energy_eV_per_atom": -0.804, "structure_is_from": "the Materials Project"}], "energy_above_that_mixture_meV_per_atom": 100}, "notes_on_the_results": {"notes": ["DFT reaches this structure both by itself and after a learned potential has taken the relaxation's first steps. No distortion of lower symmetry was looked for, except any that an order of spins or orbitals brings, so the crystal may be unstable against one.", "The crystal's relaxation began in space group P-1 with 9 atoms in the primitive cell, and ended within 0.03 Å of the higher symmetry of space group C2/m.", "No lower state came from starting with parallel or opposed spins.", "Its electrons could fill whole bands, but these overlap the next by at least 1.72 eV."]}, "run_times": {"relaxation_and_ground_state": ["The learned potential PET-MAD, first guess at the structure, which DFT may not use (9 atoms): 13 s on 4 vCPUs (Intel Xeon).", "r²SCAN single point, 2 runs (9 atoms, 75 k-points, spin-polarised): 10 s each on 4 vCPUs (AMD EPYC).", "r²SCAN single point, 12 runs (light settings): from 5 s (9 atoms, 320 k-points) to 15 s (18 atoms, 160 k-points, spin-polarised) on 16 vCPUs (AMD EPYC), summing to 2.0 min.", "r²SCAN relaxation, 3 runs (9 atoms): from 9 s (120 k-points, 6 steps) to 22 s (726 k-points, 5 steps) on 16 vCPUs (AMD EPYC), summing to 47 s.", "r²SCAN single point with band energies (9 atoms, 320 k-points, bands at 878 k-points): 12 s on 16 vCPUs (Intel Xeon).", "Together these used 50 vCPU-minutes."]}}